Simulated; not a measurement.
{"formula": "LiInSn", "space_group": "F-43m", "property": "pair of antisites", "of": {"defect": "In and Sn on each other's sites", "charge": 0}, "method": {"name": "r²SCAN supercell, relaxed in a fixed cell", "program": "dft", "known_error": "It wasn't checked against measurement; in our tests larger cells changed it by up to 0.52 eV, and may change it by more where the two atoms aren't neighbours or leave their sites."}, "notes": ["Two nearby atoms of unlike elements, from among In, Li and Sn, were exchanged in a supercell of 48 atoms that repeats every 11.6 Å, and all atoms were relaxed in the fixed cell.", "The values leave out spin–orbit coupling.", "The remaining notes are on the crystal's structure and ground state.", "A real form can lie above another if it is made at high pressure or temperature. DFT can also misrank two forms, as r²SCAN puts rutile above anatase, and hcp Co above bcc."], "caution": "The crystal's structure or ground state is in some doubt; see the notes after the results.", "structure": {"cell": {"a": 6.713}, "sites": [["Li", "4a", 0, 0, 0], ["In", "4c", 0.25, 0.25, 0.25], ["Sn", "4b", 0.5, 0.5, 0.5]], "relaxed_in": "r²SCAN", "starting_structure": "a measured one from the Crystallography Open Database"}, "values": {"energy_to_exchange_two_nearby_atoms_eV": 0.22}, "ground_state": {"method": "r²SCAN", "program": "dft", "energy_above_hull_meV_per_atom": 36, "magnetic_order": "none"}, "notes_on_the_results": {"notes": ["The cheapest pair is In–Sn (2.91 Å), whose exchange takes 0.22 eV.", "The mean distance to the atoms that were nearest to each site goes from 2.91 to 2.93 Å with Sn on In's site (4 Li, 3 Sn and 1 In) and from 2.91 to 2.88 Å with In on Sn's site (1 Sn and 3 In).", "A learned potential (PET-OMat) gave DFT its first guesses, and found no other low minimum by pushing the atoms around this pair, leaving aside any in which it goes back. Also relaxed: In–Li (2.91 Å), 0.72 eV higher. That comparison is only on the relaxation's coarser k-points. A further pair was relaxed only with that potential, which puts Li–Sn (3.36 Å) higher, though it can misrank them.", "The remaining notes are on the crystal's structure and ground state.", "The crystal lies 36 meV per atom above another structure of this formula, one from the Materials Project in space group F-43m too but with its atoms arranged differently.", "The ground state's bands, in r²SCAN, touch or overlap only slightly, and that functional can close a real gap."]}, "run_times": {"this_property": ["The learned potential PET-OMat, relaxations of a supercell with an antisite pair (48 atoms, 3 defect positions): 23 s on 16 vCPUs (AMD EPYC).", "r²SCAN relaxation in a fixed cell, 3 runs (48 atoms, 3×3×3 k-mesh): from 46 s (5 steps) to 67 s (4 steps) on 16 vCPUs (Intel Xeon), summing to 2.7 min.", "r²SCAN single point, 2 runs (3 atoms): 6 s (2,000 k-points) and 8 s (432 k-points) on 4 vCPUs (Intel Xeon).", "r²SCAN single point (48 atoms, 5×5×5 k-mesh): 92 s on 16 vCPUs (Intel Xeon).", "Together these used 75 vCPU-minutes.", "Its runs, timed or not, include those on the perfect crystal."]}}